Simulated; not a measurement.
{"formula": "Ag2WO4", "space_group": "Pnnm", "property": "the optical frequencies, with the atoms that move in each", "method": {"name": "lattice dynamics at Γ, starting from the crystal as relaxed in revPBE+D3", "program": "our DFT code", "run_in": "revPBE+D3", "as_run": ["Our DFT code calculated the vibrations at Γ by perturbation theory in revPBE+D3, for the relaxed crystal."], "in_general": "The harmonic frequencies at the zone centre of the primitive cell are calculated in the ground state's own method and magnetic order, for a metal or an insulator. They leave out the longitudinal shift, anharmonicity and the rest of the zone, so they can't show that a crystal is stable. Against 15 or more crystals' measurements, r²SCAN's and HSE06's highest frequency was typically 2 or 3% off, more if soft. Our DFT code gives the force constants, or VASP the forces on displaced atoms, from which our own scripts take them. The scripts impose the crystal's symmetry and the acoustic sum rule, and find the modes."}, "notes": ["Our DFT code calculated the vibrations at Γ by perturbation theory in revPBE+D3, for the relaxed crystal."], "caution": "Some of these results are doubtful; see the notes after them.", "values": {"lowest_optical_vibration_at_Γ_in_cm⁻¹": 12, "highest_vibration_at_Γ_without_the_longitudinal_shift_in_cm⁻¹": 858}, "structure": {"cell": {"a": 6.273, "b": 10.16, "c": 11.834}, "sites": [["Ag", "2a", 0, 0, 0], ["Ag", "2c", 0, 0.5, 0], ["Ag", "4e", 0, 0, 0.2725], ["Ag", "8h", 0.0161, 0.2449, 0.1417], ["W", "4f", 0, 0.5, 0.3533], ["W", "4g", 0.481, 0.7239, 0], ["O", "4g", 0.3084, 0.3957, 0], ["O", "4g", 0.3381, 0.9179, 0], ["O", "8h", 0.1585, 0.6572, 0.3862], ["O", "8h", 0.1861, 0.4259, 0.2574], ["O", "8h", 0.1896, 0.1762, 0.3834]], "relaxed_in": "revPBE+D3", "starting_structure": "a calculated one from the Materials Project"}, "notes_on_the_results": {"notes": ["Optical vibrations at Γ in cm⁻¹, each with the element that has the largest share of its kinetic energy: 12 (57% Ag), 21 (46% W), 25 (52% Ag), 29 (59% Ag), 35 (89% Ag), 38 (92% Ag), 43 (82% Ag), 44 (99% Ag), 44 (64% Ag), 44 (95% Ag), 45 (56% W), 48 (54% Ag), 50 (99% Ag), 50 (54% Ag), 50 (57% Ag), 53 (91% Ag), 54 (69% Ag), 55 (88% Ag), 56 (46% Ag), 57 (60% Ag), 59 (49% W), 60 (73% Ag), 60 (70% Ag), 62 (85% Ag), 62 (88% Ag), 65 (47% W), 66 (96% Ag), 67 (53% W), 71 (79% Ag), 72 (94% Ag), 73 (88% Ag), 73 (95% Ag), 76 (87% Ag), 79 (68% Ag), 87 (86% Ag), 89 (95% Ag), 89 (93% Ag), 89 (88% Ag), 91 (93% Ag), 93 (95% Ag), 93 (88% Ag), 95 (74% Ag), 95 (80% Ag), 96 (39% Ag), 104 (68% Ag), 106 (75% Ag), 107 (67% Ag), 107 (73% Ag), 107 (57% Ag), 110 (76% Ag), 113 (58% Ag), 114 (77% W), 117 (72% W), 119 (58% W), 121 (85% Ag), 123 (86% Ag), 125 (62% O), 127 (53% W), 142 (74% O), 147 (63% Ag), 147 (66% Ag), 158 (44% Ag), 161 (60% O), 161 (61% O), 161 (51% Ag), 166 (92% O), 167 (85% O), 172 (45% W), 177 (79% W), 177 (48% W), 178 (80% W), 178 (43% Ag), 186 (42% Ag), 187 (66% O), 187 (63% O), 198 (65% W), 201 (57% W), 211 (87% O), 214 (83% O), 215 (85% O), 216 (84% O), 220 (84% O), 222 (89% O), 229 (76% O), 232 (80% O), 233 (80% O), 237 (97% O), 238 (77% O), 257 (89% O), 257 (93% O), 264 (98% O), 278 (84% O), 281 (93% O), 281 (98% O), 283 (86% O), 288 (96% O), 298 (98% O), 321 (87% O), 321 (85% O), 327 (94% O), 329 (92% O), 331 (92% O), 331 (95% O), 333 (91% O), 338 (95% O), 341 (91% O), 342 (93% O), 347 (99% O), 349 (94% O), 352 (93% O), 354 (87% O), 357 (98% O), 360 (91% O), 361 (98% O), 375 (93% O), 375 (87% O), 377 (93% O), 381 (95% O), 384 (82% O), 384 (89% O), 396 (87% O), 397 (89% O), 402 (94% O), 421 (97% O), 421 (99% O), 426 (94% O), 430 (96% O), 465 (99% O), 467 (100% O), 468 (99% O), 468 (99% O), 488 (99% O), 490 (99% O), 523 (96% O), 523 (96% O), 530 (97% O), 545 (97% O), 562 (94% O), 565 (94% O), 604 (96% O), 612 (94% O), 634 (95% O), 634 (96% O), 645 (96% O), 667 (95% O), 717 (92% O), 721 (92% O), 724 (91% O), 746 (91% O), 752 (91% O), 754 (91% O), 757 (91% O), 764 (91% O), 775 (92% O), 782 (92% O), 787 (91% O), 790 (91% O), 837 (98% O), 838 (98% O), 841 (98% O), 848 (98% O), 852 (98% O), 853 (98% O), 854 (96% O), 858 (96% O). In a polar crystal these are the transverse frequencies.", "The lowest frequency is too near zero to tell whether the crystal would distort, since for such a vibration a real one under 20 cm⁻¹ can't be told from an imaginary one.", "Each element's frequency in cm⁻¹, if one of its atoms moved in every primitive cell, all in step, with the other atoms held, as a root mean square over sites and directions: Ag 109, W 248 and O 482. The root mean square of all the frequencies at Γ, with the three acoustic ones as zero, is 381 cm⁻¹."], "on_the_method": {"caveats": ["The lowest frequency is too near zero to tell whether the crystal would distort, since for such a vibration a real one under 20 cm⁻¹ can't be told from an imaginary one."]}}, "run_times": {"this_calculation": ["Our DFT code, revPBE+D3 DFPT Γ-point phonons with their ground state, 2 runs (56 atoms): 8.3 min (45 k-points) and 29 min (144 k-points) on 16 vCPUs (AMD EPYC)."]}}